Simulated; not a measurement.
{"formula": "Cs2HgBr4", "space_group": "P2_1/c", "property": "electric field gradients and quadrupole couplings", "method": {"name": "r²SCAN+rVV10", "program": "dft", "known_error": "These runs use's own PAW data, which differ from the ground state's."}, "notes": ["The gradients are for atoms at rest. Vzz is the tensor's principal value of largest size. A coupling is the size of eQVzz/h, for the isotope's tabulated quadrupole moment Q (Stone, IAEA, INDC(NDS)-0833, 2021). A site's number counts its element's sites in the structure's order.", "Spin–orbit coupling is left out, which can move the gradients at and beside Hg. In our tests it moved some heavy elements' by next to nothing, and Bi's in Bi₂Se₃ by over half.", "We haven't compared a gradient at Hg with measurement, so the known error doesn't cover it.", "The remaining notes are on the crystal's structure and ground state.", "The gap of a halide in r²SCAN+rVV10 is typically 25 to 35% too narrow, by our tests."], "caution": "Some of these results are doubtful; see the notes after them.", "structure": {"cell": {"a": 7.7, "b": 10.196, "c": 15.777, "beta": 117.7}, "sites": [["Cs", "4e", 0.055, 0.0087, 0.3284], ["Cs", "4e", 0.3788, 0.1081, 0.1105], ["Hg", "4e", 0.3313, 0.7153, 0.0723], ["Br", "4e", 0.1145, 0.6632, 0.4094], ["Br", "4e", 0.2236, 0.6927, 0.6979], ["Br", "4e", 0.3162, 0.1832, 0.8691], ["Br", "4e", 0.3269, 0.0386, 0.5851]], "relaxed_in": "r²SCAN+rVV10", "starting_structure": "a measured one from the Crystallography Open Database"}, "values": {"sites": {"Cs1": {"Vzz_1e21_V_per_m2": -4.25, "asymmetry": 0.71, "isotope": "133Cs", "quadrupole_coupling_size_MHz": 0.353, "highest_NQR_line_MHz": 0.072}, "Cs2": {"Vzz_1e21_V_per_m2": 1.83, "asymmetry": 0.85, "isotope": "133Cs", "quadrupole_coupling_size_MHz": 0.152, "highest_NQR_line_MHz": 0.03}, "Hg": {"Vzz_1e21_V_per_m2": -6.82, "asymmetry": 0.29, "Vzz_axis": "at 17° to its shortest bond (to Br)", "isotope": "201Hg", "quadrupole_coupling_size_MHz": 63.8, "highest_NQR_line_MHz": 32.4}, "Br1": {"Vzz_1e21_V_per_m2": 30.1, "asymmetry": 0.04, "isotope": "79Br", "quadrupole_coupling_size_MHz": 224, "highest_NQR_line_MHz": 112}, "Br2": {"Vzz_1e21_V_per_m2": 26.9, "asymmetry": 0.19, "isotope": "79Br", "quadrupole_coupling_size_MHz": 201, "highest_NQR_line_MHz": 101}, "Br3": {"Vzz_1e21_V_per_m2": 27.4, "asymmetry": 0.01, "isotope": "79Br", "quadrupole_coupling_size_MHz": 205, "highest_NQR_line_MHz": 102}, "Br4": {"Vzz_1e21_V_per_m2": 33.2, "asymmetry": 0.06, "isotope": "79Br", "quadrupole_coupling_size_MHz": 248, "highest_NQR_line_MHz": 124}}}, "ground_state": {"method": "r²SCAN+rVV10", "program": "dft", "energy_above_hull_meV_per_atom": 3, "magnetic_order": "none"}, "notes_on_the_results": {"notes": ["Where the asymmetry is near 1, Vzz's sign and axis say little."]}, "run_times": {"this_property": ["r²SCAN+rVV10 single point with electric field gradients (28 atoms, 40 k-points): 61 s on 4 vCPUs (Intel Xeon)."]}}